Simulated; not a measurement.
{"material": "amorphous Si₅₅Al₄₅ oxide", "family": "silicate glasses and oxynitrides", "design": {"base": "Si", "second": "Al", "second_percent": 45, "third": null, "third_percent": 0, "fourth": null, "fourth_percent": 0, "nitrogen": 0}, "nominal_atomic_percent": {"Al": 16.22, "O": 63.96, "Si": 19.82}, "method": "One cell of this glass, which learned potentials quenched from the melt and DFT then relaxed. One cell's values scatter about the glass's. Springs kept the hot anions from pairing. So fast a quench leaves more disorder than a real glass has, and the composition may really crystallise or unmix. VASP then calculated the cells in r²SCAN+rVV10 at one k-point, without spin. A cell counts as relaxed if no force is over 0.15 eV/Å. A learned potential proposes how the ions follow a strain or a field, and directions in which it slides are pinned. That can leave one cell's modulus a fifth too high. The moduli are Voigt's averages, an upper bound. Neighbours are counted within 1.32 times the cation's usual distance to its three nearest anions, and their means are over the cations. The mean bond length averages each kind of bond's median. The formation energy is from the elements' crystals and molecules, whose runs had their own cutoff and k-meshes, with no correction. The electrons' responses are plain r²SCAN's. The spectrum is of independent electrons on a finer mesh, with the empty bands raised by HSE06's shift. Tauc's line is fitted where α is 30,000 to 200,000 per cm, and no gap is given where it ends well below the cells' lowest transitions. The index is at 633 nm, from ε∞ in a finite field, with that spectrum's dispersion.", "check_against_measurements": {"summary": "Against measurements on dense films and bulk glasses of oxides and oxynitrides, this method's mean error, and its root-mean-square error in a change, were: density 1% low and 5% (45 cases); Young's modulus 18% low and 21% (29 cases); index 1% high and 3% (34 cases); dielectric constant κ 3% low and 37% (76 cases); Tauc gap 13% low and 23% (31 cases, and 1 with no value). Over amorphous materials of all sorts, they were 1% high and 2% for 50 bond lengths, and 1% high and 13% for 53 coordination numbers. No formation energy or thermal conductivity was compared.", "properties": {"density": {"bar": "met", "least_change_taken_as_resolved": "12%"}, "Young's modulus": {"bar": "missed, with an error in a change of 21% (23% among films), against a bar of 11% and 64% for predicting no change", "least_change_taken_as_resolved": "26%"}, "refractive index": {"bar": "missed, with an error in a change of 4.1% among films, against a bar of 3.5% and 19% for predicting no change", "least_change_taken_as_resolved": "7%"}, "dielectric constant κ": {"bar": "missed, with an error in a change of 37% (45% among films), against a bar of 15% and 90% for predicting no change", "least_change_taken_as_resolved": "57%"}, "Tauc gap": {"bar": "missed, with an error in a change of 23%, against a bar of 9% and 39% for predicting no change", "least_change_taken_as_resolved": "26%"}, "mean bond length": {"bar": "missed, with an error in a change of 2.7% among films, against a bar of 2% and 22% for predicting no change", "least_change_taken_as_resolved": "4%"}, "mean coordination number": {"bar": "missed, with an error in a change of 13% (15% among films), against a bar of 10% and 69% for predicting no change", "least_change_taken_as_resolved": "17%"}}}, "atoms_in_the_cell": {"Al": 16, "O": 62, "Si": 19}, "density_g_per_cm3": 2.634, "youngs_modulus_gpa": 88.693, "mean_coordination": 4.171, "mean_bond_length_angstrom": 1.701, "formation_energy_ev_per_atom": -3.025, "bulk_modulus_gpa": 70.126, "shear_modulus_gpa": 34.398, "failures": [], "structure_from_the_learned_potential": {"cubic_cell_side_angstrom": 10.76, "positions_angstrom": {"Al": [[4.73, 5.042, 4.763], [7.175, 9.012, 8.5], [3.531, 1.284, 2.785], [5.148, 8.6, 0.036], [1.161, 7.764, 3.933], [10.553, 3.621, 7.56], [8.564, 4.672, 10.035], [10.0, 8.764, 1.951], [6.508, 7.739, 5.139], [7.568, 10.714, 5.902], [5.976, 9.795, 3.25], [9.646, 0.093, 8.277], [8.843, 0.77, 2.985], [1.763, 0.577, 6.887], [2.257, 7.761, 0.971], [9.868, 6.675, 8.405]], "O": [[8.843, 6.134, 0.189], [3.77, 7.93, 7.432], [8.194, 10.092, 7.443], [10.178, 7.408, 3.113], [2.669, 10.743, 5.46], [3.014, 2.515, 3.872], [1.877, 2.275, 6.407], [8.461, 7.759, 9.042], [6.943, 4.532, 9.622], [4.132, 7.601, 1.118], [8.381, 0.806, 0.908], [4.577, 3.65, 10.048], [9.058, 2.475, 2.91], [8.956, 3.357, 0.47], [0.82, 9.391, 4.241], [7.532, 10.388, 2.644], [1.662, 6.158, 1.05], [0.547, 2.331, 8.517], [6.442, 7.443, 10.58], [0.083, 1.633, 0.241], [9.552, 4.844, 8.595], [9.726, 2.713, 6.278], [2.856, 3.829, 1.307], [2.612, 1.954, 10.229], [5.252, 6.504, 5.698], [0.405, 7.343, 9.292], [0.284, 4.121, 2.068], [10.036, 7.026, 6.737], [8.895, 0.544, 4.847], [2.65, 10.4, 8.077], [10.723, 9.956, 9.31], [8.911, 1.461, 9.158], [10.219, 10.468, 2.505], [4.366, 1.919, 5.921], [1.47, 6.712, 5.195], [10.015, 5.394, 4.765], [6.764, 9.492, 4.936], [2.579, 7.818, 2.861], [4.886, 10.201, 6.698], [7.357, 9.965, 10.002], [3.397, 4.396, 5.659], [0.968, 4.048, 10.346], [4.986, 5.724, 8.315], [5.71, 3.291, 7.676], [7.806, 6.946, 4.319], [0.786, 4.839, 6.885], [0.442, 1.291, 4.315], [10.712, 0.347, 6.781], [0.556, 8.603, 0.852], [5.818, 9.751, 1.265], [6.436, 7.886, 7.221], [2.156, 0.251, 2.505], [4.421, 1.792, 1.376], [5.274, 8.168, 3.52], [4.748, 0.232, 3.885], [8.466, 8.662, 1.011], [5.98, 3.843, 5.05], [6.803, 1.466, 6.083], [2.453, 8.683, 10.203], [8.671, 5.099, 2.617], [4.385, 5.761, 3.217], [5.041, 9.322, 9.157]], "Si": [[0.246, 5.996, 5.945], [3.7, 2.807, 0.355], [4.217, 0.286, 5.482], [7.429, 10.152, 0.86], [3.956, 9.486, 7.928], [1.463, 4.609, 1.035], [5.05, 6.947, 7.286], [1.105, 2.459, 9.997], [5.549, 4.296, 8.931], [2.952, 2.897, 5.416], [8.028, 7.451, 10.613], [0.836, 8.744, 9.91], [9.263, 1.746, 10.677], [10.156, 1.376, 5.555], [5.869, 2.728, 6.184], [4.151, 7.251, 2.748], [9.474, 3.785, 2.127], [0.888, 10.752, 3.425], [9.098, 6.208, 3.741]]}}, "structure_relaxed_by_dft": {"cubic_cell_side_angstrom": 10.726, "positions_angstrom": {"Al": [[4.715, 5.022, 4.736], [7.138, 8.994, 8.469], [3.542, 1.283, 2.774], [5.132, 8.56, 0.037], [1.156, 7.744, 3.924], [10.518, 3.604, 7.543], [8.553, 4.659, 10.012], [9.97, 8.75, 1.954], [6.485, 7.713, 5.133], [7.554, 10.669, 5.871], [5.947, 9.755, 3.244], [9.607, 0.109, 8.246], [8.802, 0.776, 2.965], [1.747, 0.583, 6.88], [2.252, 7.735, 0.963], [9.819, 6.66, 8.372]], "O": [[8.854, 6.122, 0.188], [3.74, 7.9, 7.401], [8.163, 10.071, 7.42], [10.149, 7.389, 3.108], [2.645, 10.706, 5.448], [3.01, 2.511, 3.854], [1.856, 2.271, 6.381], [8.417, 7.733, 9.007], [6.933, 4.514, 9.612], [4.113, 7.567, 1.108], [8.336, 0.816, 0.915], [4.552, 3.635, 10.0], [9.01, 2.478, 2.925], [8.938, 3.35, 0.482], [0.809, 9.373, 4.204], [7.502, 10.349, 2.642], [1.656, 6.133, 1.044], [0.55, 2.301, 8.488], [6.423, 7.399, 10.586], [0.08, 1.606, 0.25], [9.525, 4.827, 8.564], [9.68, 2.709, 6.261], [2.851, 3.8, 1.311], [2.614, 1.923, 10.207], [5.23, 6.477, 5.673], [0.399, 7.327, 9.246], [0.285, 4.097, 2.08], [9.994, 6.996, 6.702], [8.873, 0.535, 4.816], [2.637, 10.374, 8.064], [10.678, 9.94, 9.281], [8.872, 1.481, 9.124], [10.187, 10.46, 2.473], [4.346, 1.918, 5.913], [1.483, 6.707, 5.194], [10.008, 5.362, 4.735], [6.74, 9.455, 4.917], [2.567, 7.795, 2.851], [4.868, 10.167, 6.682], [7.328, 9.936, 9.973], [3.388, 4.392, 5.649], [0.962, 4.014, 10.319], [4.982, 5.714, 8.302], [5.72, 3.289, 7.645], [7.782, 6.919, 4.317], [0.796, 4.81, 6.866], [0.447, 1.31, 4.287], [10.669, 0.347, 6.749], [0.552, 8.571, 0.847], [5.78, 9.716, 1.269], [6.411, 7.866, 7.187], [2.163, 0.261, 2.472], [4.451, 1.79, 1.377], [5.25, 8.133, 3.515], [4.729, 0.233, 3.876], [8.443, 8.64, 1.014], [5.964, 3.823, 5.007], [6.779, 1.446, 6.046], [2.448, 8.664, 10.163], [8.631, 5.098, 2.598], [4.366, 5.722, 3.187], [5.04, 9.266, 9.121]], "Si": [[0.26, 5.97, 5.926], [3.705, 2.788, 0.356], [4.195, 0.286, 5.469], [7.392, 10.12, 0.864], [3.937, 9.452, 7.907], [1.459, 4.584, 1.04], [5.026, 6.922, 7.257], [1.107, 2.425, 9.972], [5.544, 4.286, 8.906], [2.937, 2.897, 5.398], [8.008, 7.426, 10.588], [0.828, 8.725, 9.874], [9.227, 1.744, 10.648], [10.123, 1.381, 5.524], [5.858, 2.718, 6.155], [4.134, 7.217, 2.735], [9.436, 3.777, 2.131], [0.889, 0.013, 3.392], [9.073, 6.19, 3.732]]}}, "run_times": ["melt and quench on the learned potential PET-MAD-S 1.6 (with VASP's single points, to correct its pressure), 4 runs (100 atoms): 6,593 to 6,959 s each on 4 vCPUs (AMD EPYC).", "r²SCAN+rVV10 relaxation in VASP, 6 runs (97 to 100 atoms): 195 to 468 s each on 16 vCPUs (AMD EPYC, Intel Xeon).", "r²SCAN response to a field in VASP, 4 runs (97 to 100 atoms): 554 to 1,346 s each on 16 vCPUs (AMD EPYC, Intel Xeon).", "r²SCAN response to a field in VASP (again, by damped steps, as the Born charges had missed their sum rule), 4 runs (97 to 100 atoms): 1,381 to 2,627 s each on 16 vCPUs (AMD EPYC).", "r²SCAN+rVV10 force constants in VASP, 4 runs (97 to 100 atoms): 452 to 737 s each on 16 vCPUs (AMD EPYC).", "r²SCAN+rVV10 elastic constants in VASP, 6 runs (97 to 100 atoms): 549 to 1,027 s each on 16 vCPUs (AMD EPYC, Intel Xeon).", "HSE06 levels in VASP, 4 runs (97 to 100 atoms): 92 to 136 s each on 16 vCPUs (AMD EPYC, Intel Xeon).", "r²SCAN optical spectrum in VASP, 4 runs (97 to 100 atoms): 300 to 641 s each on 16 vCPUs (Intel Xeon).", "melt and quench on the learned potential PET-MAD-S 1.6, 2 runs (97 atoms): 6,291 to 6,544 s each on 4 vCPUs (AMD EPYC)."]}